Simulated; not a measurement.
{"formula": "Zr3TiZn4", "space_group": "P4/mmm", "property": "Bader charges", "method": {"name": "r²SCAN, with Bader's analysis of the density", "program": "our DFT code", "known_error": "In our tests on over 100 crystals, our DFT code's and VASP's mean charges of an element differed by 0.01 e in the median, and by about 0.3 e at most, in perchlorates, where our DFT code's match a calculation with all the electrons."}, "notes": ["A Bader charge is not an oxidation state: in a salt it's usually smaller, and in an alloy it also counts how the atoms share the space.", "Our own script averages the atoms' charges, and gives any maximum of the density on a bond between two like atoms of a non-metal or metalloid to those atoms.", "Electrons between the atoms, as in an electride, count as an atom's unless the density has a maximum there."], "caution": "The crystal's structure or ground state is in some doubt; see the notes after the results.", "structure": {"cell": {"a": 3.271, "c": 13.136}, "sites": [["Zr", "1a", 0, 0, 0], ["Zr", "2g", 0, 0, 0.258], ["Ti", "1b", 0, 0, 0.5], ["Zn", "2h", 0.5, 0.5, 0.129], ["Zn", "2h", 0.5, 0.5, 0.3909]], "relaxed_in": "r²SCAN", "starting_structure": "a calculated one from the Alexandria database"}, "values": {"mean_charges_e": {"Zr": 1.09, "Ti": 1.08, "Zn": -1.09}, "mean_basin_volumes_Å3": {"Zr": 16.8, "Ti": 12.5, "Zn": 19.4}}, "ground_state": {"method": "r²SCAN", "program": "our DFT code", "energy_above_hull_meV_per_atom": 14, "magnetic_order": "antiferromagnetic", "kind_of_order_is_decided_in_this_method": false}, "notes_on_the_results": {"notes": ["The remaining notes are on the crystal's structure and ground state.", "The magnetic order is undecided, since the lowest states are too close to rank with confidence. Only some starts reach its moments, and DFT often gives such a metal moments that the real one lacks, so this one's may not be real."]}, "run_times": {"this_property": ["Our DFT code, r²SCAN single point with Bader charges (16 atoms, 392 k-points, spin-polarised): 89 s on 16 vCPUs (AMD EPYC)."]}}